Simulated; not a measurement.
{"formula": "Sc3P2", "space_group": "Pnma", "property": "surface energy and work function", "of": {"face": "(1 0 0)", "termination": "Sc, with P at 0.39 Å and Sc at 1.00 Å beneath it as cut"}, "method": {"name": "r²SCAN on a slab", "program": "dft", "known_error": "In our r²SCAN tests on four faces of Fe and Ni, work functions were 0.25 to 1.0 eV too low, and Fe's mean surface energy matched measurement; other magnets' are untested."}, "notes": ["The slab was started in the crystal's magnetic order, and no other was tried at the face.", "The surface stress is rough: in our test on one face of a metal, it went from 0.8 to 1.9 N/m with the mesh and the thickness.", "The cut breaks 21.4 Sc–P (2.70 to 3.18 Å) and 21.4 Sc–Sc (3.04 to 3.43 Å) bonds per nm², for the two new faces together.", "The slab is bare and stoichiometric. A learned potential (PET-OMat) chose its cut and starting positions, from which r²SCAN relaxed it. A reconstruction may have been missed, and no other thickness was tried."], "caution": "The crystal's structure or ground state is in some doubt; see the notes after the results.", "values": {"surface_energy_J_per_m2": 1.16, "work_function_eV": 3.46, "tensile_surface_stress_averaged_over_directions_N_per_m": 1.1, "outer_atoms_move_out_from_slab_middle_A": {"Sc": -0.1}}, "structure": {"cell": {"a": 10.166, "b": 3.724, "c": 10.05}, "sites": [["Sc", "4c", 0.0463, 0.25, 0.133], ["Sc", "4c", 0.2241, 0.25, 0.8006], ["Sc", "4c", 0.3743, 0.25, 0.0622], ["P", "4c", 0.3137, 0.25, 0.4979], ["P", "4c", 0.4886, 0.25, 0.8204]], "relaxed_in": "r²SCAN", "starting_structure": "a calculated one from the Materials Project", "slab": {"atoms": 40, "thickness_A": 20.3, "surface_cell": {"a": 3.72, "b": 10.05, "gamma": 90.0}}}, "ground_state": {"method": "r²SCAN", "program": "dft", "energy_above_hull_meV_per_atom": 19, "magnetic_order": "ferromagnetic", "kind_of_order_is_decided_in_this_method": false}, "notes_on_the_results": {"notes": ["The remaining notes are on the crystal's structure and ground state.", "The crystal lies 19 meV per atom above another structure of this formula, one from the Materials Project in space group Pnma too but with its atoms arranged differently.", "The magnetic order is undecided, since the lowest states are too close to rank with confidence. DFT often gives a metal weak moments that the real one lacks, so this one's may not be real."]}, "run_times": {"this_property": ["The learned potential PET-OMat, first guess at the structure, which DFT may not use (20 atoms): 9 s on 4 vCPUs (AMD EPYC).", "The learned potential PET-OMat, screening and relaxations of candidate slabs, 4 runs: from 46 s (at most 96 atoms, 1 face) to 3.5 min (at most 96 atoms, 12 faces) on 16 vCPUs, summing to 6.9 min.", "r²SCAN relaxation in a fixed cell, 3 runs (40 atoms, spin-polarised, cell with vacuum): from 2.0 min (40 k-points, 5 steps) to 5.2 min (40 k-points, 6 steps) on 16 vCPUs, summing to 9.3 min.", "r²SCAN single point, 6 runs (spin-polarised): from 51 s (20 atoms, 630 k-points) to 5.3 min (40 atoms, 90 k-points, cell with vacuum) on 16 vCPUs (AMD EPYC), summing to 14 min.", "Together these used 7.9 vCPU-hours.", "These runs were for 3 cuts of its faces together."]}}